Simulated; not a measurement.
{"formula": "BiNbO4", "space_group": "I4_1/a", "property": "spin–orbit splittings at the band edges", "method": {"name": "r²SCAN with spin–orbit coupling", "program": "dft", "known_error": "In our tests on 11 semiconductors with no atom heavier than tellurium, r²SCAN's split-off energies were typically 5% under the measured ones (in Carrier and Wei, arXiv:cond-mat/0403409), while its gaps are usually too narrow, and its spin splittings have had only one test against measurement (Sakano et al., arXiv:1205.3005)."}, "notes": ["The bands, and so the gap, were made self-consistent with spin–orbit coupling, with no atom moved.", "The crystal has an inversion, which with time reversal keeps every level twofold, so no band's spins are split.", "Coordinates of k are in the reciprocal axes of the conventional cell.", "The remaining notes are on the crystal's structure and ground state.", "With spin–orbit coupling a gap in r²SCAN is usually too narrow, so it needn't be nearer the real one than the gap without."], "caution": "The crystal's structure or ground state is in some doubt; see the notes after the results.", "values": {"r²SCAN_gap_without_the_coupling_eV": 3.24, "r²SCAN_gap_with_the_coupling_eV": 2.96, "valence_top_at": "near k = (0.43, 0.4, 0.01)", "conduction_bottom_at": "near k = (0.5, 0.08, 0)", "valence_spin_splitting_meV": 0, "valence_spin_splitting_coefficient_α_eV_Å": 0, "conduction_spin_splitting_meV": 0, "conduction_spin_splitting_coefficient_α_eV_Å": 0}, "measured": ["Measured on BiNbO4 (phase not stated): band gap 3.5 eV.", "Measured on BiNbO4 (phase not stated): band gap 2.6 eV.", "Measured on NbBiO4 (Pnna): optical gap 3.08 eV (at an unstated temperature, by diffuse reflectance, on a polycrystal)."], "structure": {"origin_choice": 2, "cell": {"a": 5.322, "c": 11.342}, "sites": [["Bi", "4a", 0, 0.25, 0.125], ["Nb", "4b", 0, 0.25, 0.625], ["O", "16f", 0.1703, 0.0058, 0.7129]], "relaxed_in": "r²SCAN", "starting_structure": "a calculated one from the Open Quantum Materials Database"}, "ground_state": {"method": "r²SCAN", "program": "dft", "energy_above_hull_meV_per_atom": 25, "magnetic_order": "none"}, "notes_on_the_results": {"notes": ["Without the coupling, neither edge is a threefold level that lies clear of the other bands, so no split-off energy is given.", "The remaining notes are on the crystal's structure and ground state.", "The crystal lies 25 meV per atom above another structure of this formula, a measured one (COD 1532718) in space group Pnna.", "Without spin–orbit coupling, a wide gap in r²SCAN of an oxide of Bi is typically within about 10% of the measured edge of absorption."]}, "run_times": {"this_property": ["r²SCAN+SOC single point with band energies (12 atoms, 75 k-points, with a search for the band edges over many further k-points): 12 s on 16 vCPUs (AMD EPYC)."]}}